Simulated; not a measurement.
{"material": "amorphous Ge₄₀As₂₅S₃₅", "nominal_atomic_percent": {"As": 25.0, "Ge": 40.0, "S": 35.0}, "how_its_cells_were_made": "A learned potential (a NEP) cooled 6 melts of about 100 atoms (starting temperature 1200 K) at 0.7 K/ps, under 0.3 GPa, and another, PET-MAD, annealed them. VASP, in r²SCAN+rVV10 without spin, then relaxed each glass's atoms and volume at 0 K. The melts were cooled under a load, which was chosen to bring six trial glasses near their measured densities. So fast a quench leaves more disorder than a real glass has, and the composition may really crystallise or unmix.", "cell": "Number 5 of 6. One cell's values scatter about the glass's.", "atoms_in_the_cell": {"As": 24, "Ge": 39, "S": 34}, "structure": {"method": "A learned potential's quench, last relaxed in r²SCAN+rVV10 by our DFT code.", "cubic_cell_side_angstrom": 13.314, "positions_angstrom": {"As": [[4.01, 6.7, 8.89], [6.24, 6.87, 4.93], [1.55, 1.22, 0.4], [1.62, 4.09, 11.55], [6.92, 5.75, 2.8], [4.95, 7.61, 10.94], [2.72, 12.15, 2.48], [8.02, 6.23, 8.67], [13.13, 10.22, 12.25], [3.45, 5.81, 2.08], [2.3, 10.57, 9.83], [0.29, 11.6, 8.9], [0.89, 8.65, 10.66], [10.94, 7.01, 1.25], [5.13, 4.02, 2.6], [5.43, 7.08, 1.23], [5.54, 3.52, 6.69], [8.0, 8.33, 10.14], [7.48, 0.6, 11.7], [3.25, 2.42, 12.36], [6.97, 1.62, 7.47], [1.92, 12.22, 11.66], [5.39, 5.58, 12.52], [6.0, 1.11, 0.29]], "Ge": [[9.66, 11.73, 3.68], [1.91, 8.16, 5.36], [10.46, 8.64, 9.63], [12.55, 3.85, 1.14], [10.01, 12.79, 12.3], [12.84, 0.79, 12.18], [4.19, 10.88, 4.08], [5.8, 12.33, 5.3], [10.18, 6.04, 12.24], [8.35, 6.32, 6.16], [9.61, 2.16, 0.89], [7.62, 9.89, 0.79], [5.83, 5.11, 8.57], [0.74, 10.82, 3.3], [7.6, 1.03, 2.44], [0.01, 10.54, 6.77], [6.25, 3.51, 0.43], [11.42, 9.37, 0.5], [7.85, 10.87, 5.22], [8.99, 4.47, 10.3], [5.54, 12.64, 10.97], [7.1, 8.95, 3.95], [3.25, 11.19, 0.17], [10.14, 9.04, 7.17], [0.85, 4.81, 6.42], [2.55, 4.75, 9.36], [11.76, 11.12, 2.36], [0.48, 0.68, 7.85], [5.27, 13.13, 7.62], [3.39, 2.95, 7.81], [2.98, 5.55, 12.98], [11.73, 10.68, 10.24], [3.47, 0.57, 10.77], [10.73, 3.69, 6.82], [2.74, 7.83, 12.08], [12.02, 1.22, 3.66], [7.45, 2.4, 9.83], [10.99, 2.01, 9.58], [3.04, 0.62, 8.39]], "S": [[0.59, 5.45, 8.5], [2.46, 6.0, 5.38], [12.2, 4.7, 5.4], [11.66, 2.89, 12.62], [1.0, 11.87, 5.29], [8.39, 4.13, 0.47], [10.17, 7.48, 5.56], [10.91, 3.24, 2.6], [2.75, 9.07, 0.63], [5.33, 11.07, 12.6], [8.2, 7.3, 12.07], [8.79, 4.13, 5.78], [0.51, 8.4, 7.07], [0.06, 1.81, 9.9], [10.9, 1.53, 7.26], [8.72, 8.65, 2.44], [10.27, 12.36, 10.0], [0.86, 8.56, 3.46], [5.9, 11.51, 9.07], [11.6, 7.07, 10.68], [12.02, 13.23, 1.61], [9.65, 10.3, 12.72], [1.15, 2.94, 1.81], [5.37, 9.61, 2.66], [9.89, 0.51, 4.4], [3.64, 9.48, 5.81], [8.13, 10.04, 7.29], [5.57, 3.68, 10.31], [13.03, 6.02, 1.0], [5.9, 0.89, 4.11], [10.92, 4.41, 8.94], [1.81, 2.83, 6.16], [8.18, 12.12, 1.93], [11.19, 10.82, 6.28]]}}, "density": {"method": "The volume that VASP's r²SCAN+rVV10 gave after the learned potential's quench.", "known_error": "It was about 4% under the measured density in 32 chalcogenide glasses and films.", "g_per_cm3": 4.02}, "thermal_conductivity": {"method": "Calculated by the harmonic theory of Allen and Feldman, in r²SCAN+rVV10 without spin, by our plane-wave PAW DFT code. That relaxed the cell's atoms again at its volume, to 0.003 eV/Å, and found its force constants by perturbation theory, at 300 eV and Γ. They were interpolated to 4×4×4 wavevectors. The long-ranged forces of the Born charges are left out in this cell, where the filled and empty levels at that k-point, which may be a defect's, lie within 0.5 eV, and the levels there are smeared by 0.05 eV. A mode's diffusivity sums its couplings to the others by the heat flux, and we gave that sum's delta function a Gaussian's standard deviation of 0.57 meV, which is four spacings of the lower half of the modes. The modes have Bose–Einstein statistics, and the structure is frozen at every temperature. Anharmonicity, the long free paths of sound waves, any electrons' heat and a film's interfaces are left out.", "known_error": "It usually reads low, and it failed its check on changes. For about 35 chalcogenide glasses and films at room temperature, it gave a median of about 0.75 of the measured value, and 0.6 to 1.15 for eight in ten. Most bulk selenides read about 0.7, as did Ge₂Sb₂Te₅, the best-measured film, while one laboratory's films and two Te-rich glasses mostly read high. It followed the changes among bulk Ge–Ga–Se glasses, but among like tellurides it did worse than assuming none. Other temperatures are unchecked, and many such glasses soften or crystallise below 600 K.", "at_300_k_w_per_m_k": 0.237, "along_x_y_and_z_at_300_k_w_per_m_k": [0.246, 0.24, 0.226], "by_temperature_w_per_m_k": {"100 K": 0.201, "150 K": 0.221, "200 K": 0.23, "250 K": 0.235, "300 K": 0.237, "400 K": 0.24, "500 K": 0.241, "600 K": 0.242}}, "run_times": ["r²SCAN+rVV10 relaxation, perturbation theory and Allen–Feldman sums in our DFT code (97 atoms): 672 s on 16 vCPUs (AMD EPYC)."]}